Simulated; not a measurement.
{"fragment": "SiH2I", "formula": "SiH2I", "face": "Mo₅Si₃(110)", "about": "Part of a network of reactions for the thermal atomic layer deposition of Mo5Si3 on itself. The slab was cut from the crystal at rev-vdW-DF2's lattice (a = 9.661, c = 4.905 Å), and is 6.8 Å thick, with its lowest 39% of atoms held and Si outermost. In rev-vdW-DF2 it had the lowest surface energy of 18 endings of 3 low-index faces that aren't polar, each in its smallest cell, at chemical potentials midway between those of the film's equilibria with its two neighbouring solids. In rev-vdW-DF2's tests of this slab with Cl, CO and an adatom, a finer k-mesh than the energies' moved an energy of adsorption by up to 0.01 eV (0.7%), a wider cell (where the site was the same) by 0.010 eV (0.5%), and more held layers by 0.11 eV (5.8%), where the percentages are of those energies' mean size.", "method": "Plane-wave PAW DFT. rev-vdW-DF2 made the structures and vibrations, from starts that learned potentials proposed, and r²SCAN+rVV10, optB88-vdW and RPBE are single points on those structures. optB88-vdW is close kin to rev-vdW-DF2, so their agreement shows little, and RPBE has no dispersion, so it binds large fragments too weakly. A star marks what is adsorbed. Each fragment is alone in its cell on a clean face, where a film that grows is crowded and rough. Energies are electronic, with no zero-point energy unless they say so. The slab is Mo30Si24, with its lowest 21 atoms held, in a cell of 1.01 nm² by 22.5 Å, with a dipole correction. Its k-mesh is 2×2 shifted for structures and 3×3 for energies, which are extrapolated from a Gaussian smearing of 0.2 eV. Each energy had a search for lower electronic states. rev-vdW-DF2's also tested for a magnet, and the other methods have spin only where it found one. Free molecules and solids were relaxed in rev-vdW-DF2 too, in cells and meshes of their own, and each method has one cutoff for them and the slab. Atoms count as bonded within 1.22 times the sum of their covalent radii plus 0.1 Å, and hollows of different stacking aren't told apart. Wavenumbers are with the slab held still, so by the reduced mass the stretch of a bond to one of its atoms is too low, by up to about half where that atom is much the lighter.", "search": "The learned potential PET-MAD relaxed 40 starts, which were made by docking it at random sites. It then tried 16 changes to the lowest. Another learned potential relaxed 96 more starts. DFT relaxed 3 of the proposed structures.", "known_errors": ["Against 9 binding energies of H, O and small molecules on Ru, Rh and Ir, derived from measurements, the mean absolute error was 0.33 eV (29% of the mean size) in rev-vdW-DF2, 0.49 (43%) in r²SCAN+rVV10, 0.33 (29%) in optB88-vdW and 0.29 (25%) in RPBE. In rev-vdW-DF2, all of them were too strong. RPBE's error is mostly that of NH₃ and two alkanes, which it binds too weakly or not at all. In rev-vdW-DF2, 7 differences between them of over 0.2 eV (0.61 on average) were 25% off, and 100% had the right sign. So rev-vdW-DF2 missed our pass mark (0.2 eV and 25%, with differences under 50% off and 85% right in sign). Trends between faces are barely tested. No measured case had a halogen, a precursor or a large ligand, or was on Mo or a compound.", "A random 75 early fragments were searched again, about three times as hard and from another seed. In rev-vdW-DF2 that found a state over 0.1 eV lower (3% of a mean formation energy) in 6 of them, by at most 0.8 eV. The larger ones among them had had about 50 to 65 starts on PET-MAD, where later ones have 112."], "first_starts_that_became_something_else_on_PET-MAD": {"SiHI* + H*": 7, "SiH2* + I*": 5}, "formation_energy_eV": {"reaction": "SiH4(g) + HI(g) → SiH2I* + 1.5 H2(g)", "rev-vdW-DF2": -2.3, "r²SCAN+rVV10": -2.4, "optB88-vdW": -2.27, "RPBE": -1.5, "range": "0.90 eV, 43% of their mean size (0.13 eV without RPBE)", "signs": "agree"}, "in_rev-vdW-DF2": {"bonded": "Si to 2 Mo; H to 1 Mo", "bonds_to_the_slab_Å": {"Si1–Mo(s)": [2.45, 2.7], "H3–Mo(s)": [1.84]}, "own_bonds_Å": {"Si1–H2": 1.5, "Si1–H3": 1.64, "Si1–I4": 2.51}, "bader_charge_e": -0.29, "bader_charges_e": {"Si1": 1.41, "H2": -0.62, "H3": -0.56, "I4": -0.51}, "work_function_eV": {"clean": 4.92, "with_it": 5.11}, "d_band_centre_of_the_bonded_atoms_when_clean_eV": -0.32, "largest_move_of_a_slab_atom_Å": 0.2, "wavenumbers_cm-1": "22 29 71 211 256 364 407 626 713 1390 1501 2104", "poses_and_their_eV_above_it_on_the_structures_mesh": [["Si to 2 Mo; H to 1 Mo", 0.0], ["Si to 1 Mo and 1 Si; I to 1 Mo", 0.51]], "structure_Å": "Si1 0.00 0.00 1.30; H2 -0.84 0.77 2.27; H3 -1.11 -1.17 1.02; I4 1.49 -1.36 2.79; Mo(s) 0.78 0.78 -0.89; Mo(s) -1.12 -1.26 -0.81"}, "run_times": ["a search for a fragment's poses with the learned potential PET-MAD (58 atoms): 107 s on 16 vCPUs (AMD EPYC).", "relaxations with a learned potential, and not DFT (58 atoms): 6 s on one shared H100.", "rev-vdW-DF2 relaxation of a slab, 4 runs (54 to 58 atoms): 20 to 95 s each on 16 vCPUs (AMD EPYC).", "rev-vdW-DF2 single point on a slab, with a search for lower electronic states, 3 runs (54 to 58 atoms): 14 to 130 s each on 16 vCPUs (AMD EPYC, Intel Xeon).", "r²SCAN+rVV10 single point on a slab, with a search for lower electronic states, 2 runs (54 to 58 atoms): 76 to 105 s each on 16 vCPUs (AMD EPYC, Intel Xeon).", "optB88-vdW single point on a slab, with a search for lower electronic states, 2 runs (54 to 58 atoms): 19 to 57 s each on 16 vCPUs (AMD EPYC).", "RPBE single point on a slab, with a search for lower electronic states, 2 runs (54 to 58 atoms): 16 to 67 s each on 16 vCPUs (AMD EPYC, Intel Xeon).", "rev-vdW-DF2 force constants of an adsorbate by finite differences in the DFT code (58 atoms): 306 s on 16 vCPUs (AMD EPYC)."]}